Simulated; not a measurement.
{"formula": "Zn3Fe2(SeO3)6", "space_group": "P2_1/c", "property": "orbital make-up of the electronic states", "method": {"name": "r²SCAN+U (U = 2.5 eV on Fe), with Löwdin's projections of the states", "program": "our DFT code", "known_error": "In our tests on eleven compounds of Cr to Ni, VASP's U, which acts on other orbitals than our DFT code's, gave the d states 1 to 9 points more of the valence edge, in one made the lowest empty state another band's, and moved the d states' centre up by up to 0.4 eV and the anion's p down by up to 0.6 in the five where those were compared, while another choice of orbitals often changes a share by 10 to 60% of itself."}, "notes": ["Our DFT code projects the states on free atoms' orbitals, made orthogonal by Löwdin's method, and our own script averages over energy, so counts and shares are approximate.", "A shell's centre is the mean energy of the middle 80% of its filled states, over all its element's atoms, and its marks are the means around their 10% and 90% points. Its count includes its share of the bonds, so a formally empty shell has one too.", "What a shell has below the lowest energy that is counted, as in the 2s bands of N, O and F, is left out, so its count can be short.", "In our tests against measurement (in arXiv:1505.05245 and arXiv:2007.11150), r²SCAN put the d states of Zn and Cd 1.6 to 3.2 eV too high.", "Energies are from the valence-band top, and states are counted down to −12 eV, or −17 for Zn 3d. A shell may have gaps between its marks, so its centre is a mean and needn't be a level. Weight in a distant band can pull a mark far out, and the centre too.", "The U lowers the filled states of the shell that it acts on and raises the empty ones, so these figures depend on its size.", "The shares of the highest filled and the lowest empty state are means over any states that are degenerate with them. Those within 0.3 eV can differ, since a flatter band nearby can outweigh that state.", "The rest of the states lies in shells that aren't named, such as most elements' outer s, or in no orbital, as between the atoms. Most metals' empty p shells aren't projected on, so their neighbours' counts and shares take in part of that weight.", "These states are calculated without spin–orbit coupling, which would split Se 4p.", "The remaining notes are on the crystal's structure and ground state.", "In our tests on oxides, the gap in r²SCAN with a U missed measured ones by 0.5 eV on average, and was about as often too wide as too narrow.", "r²SCAN+U can choose the wrong magnetic order, or give one to a crystal that really has none."], "values": {"filled_shells": {"Zn 3d": {"electrons_per_atom": 9.9, "centre_eV": -4.46, "lower_mark_eV": -5.7, "upper_mark_eV": -2.6}, "Fe 3d": {"electrons_per_atom": 5.6, "centre_eV": -5.75, "lower_mark_eV": -7.1, "upper_mark_eV": -1.8}, "Se 4p": {"electrons_per_atom": 2.1, "centre_eV": -4.86, "lower_mark_eV": -6.9, "upper_mark_eV": -1.2}, "O 2p": {"electrons_per_atom": 5.0, "centre_eV": -2.94, "lower_mark_eV": -6.7, "upper_mark_eV": -0.6}}, "shares_within_0.3_eV_of_the_valence_band_top_percent": {"O 2p": 75, "Se 4p": 7, "Zn 3d": 5, "Fe 3d": 4, "the rest": 9}, "shares_within_0.3_eV_of_the_conduction_band_bottom_percent": {"Fe 3d": 88, "O 2p": 7, "Se 4p": 3, "the rest": 2}, "shares_of_the_highest_filled_state_percent": {"O 2p": 73, "Se 4p": 10, "Zn 3d": 2, "Fe 3d": 2, "the rest": 13}, "shares_of_the_lowest_empty_state_percent": {"Fe 3d": 89, "O 2p": 5, "Se 4p": 3, "the rest": 2}}, "structure": {"cell": {"a": 12.532, "b": 8.355, "c": 7.694, "beta": 96.36}, "sites": [["Zn", "2a", 0, 0, 0], ["Zn", "4e", 0.1216, 0.1011, 0.3826], ["Fe", "4e", 0.3282, 0.504, 0.1387], ["Se", "4e", 0.1048, 0.6805, 0.1827], ["Se", "4e", 0.2784, 0.0985, 0.0569], ["Se", "4e", 0.4543, 0.6986, 0.8631], ["O", "4e", 0.0007, 0.7396, 0.5449], ["O", "4e", 0.0257, 0.5274, 0.2409], ["O", "4e", 0.1634, 0.0422, 0.1414], ["O", "4e", 0.1759, 0.5885, 0.0318], ["O", "4e", 0.2516, 0.0191, 0.8556], ["O", "4e", 0.2509, 0.2006, 0.5138], ["O", "4e", 0.3669, 0.7308, 0.1951], ["O", "4e", 0.3864, 0.5307, 0.9131], ["O", "4e", 0.4507, 0.1135, 0.7532]], "relaxed_in": "r²SCAN+U (U = 2.5 eV on Fe)", "starting_structure": "a measured one from the Crystallography Open Database"}, "ground_state": {"method": "r²SCAN+U", "program": "our DFT code", "energy_above_hull_meV_per_atom": 0, "magnetic_order": "antiferromagnetic"}, "run_times": {"this_property": ["Our DFT code, r²SCAN+U single point with density of states (58 atoms, 36 k-points, 280-point k-mesh for the density of states, spin-polarised): 15 min on 16 vCPUs (AMD EPYC)."]}}